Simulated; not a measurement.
{"formula": "Pb2ZrTiO6", "space_group": "R3m", "property": "point defect", "of": {"defect": "interstitial Cr"}, "method": {"name": "DD-RSH-CAM supercell at one k-point, with the atoms relaxed from where r²SCAN left them after a search in PBEsol, and corrected for its size, with r²SCAN's changes of energy in a larger supercell of 130 atoms", "program": "VASP 6.6.1, with our DFT code for the band gap and the permittivities, and pydefect 0.10.1 for the correction", "known_error": "Only four levels of V to Ni in semiconductors were checked, which were 0.5 eV from measured ones on average and up to 1.2; those tests had no larger supercell and no relaxation in the hybrid. This method failed a later check on impurities of many sorts, though it would have passed without the cases in Ge. It missed 6 of 24 measured levels, and we allowed at most a fifth. With each missed one put at a band edge, it was off by 19% of the gap on average, and a guess of mid-gap by 28%. That leaves out 82 more, which it hadn't settled or hadn't been run for. Of the 17 in hosts other than Ge it missed 3, and was off by 14%, against that guess's 25%."}, "notes": ["Charges from +6 to +2 were calculated, in a supercell of 60 atoms whose images lie 10.0 Å apart. There, at one mean-value k-point, away from Γ, VASP relaxed 54 defect structures with PBEsol, and then, with r²SCAN, the best at each charge that the defect held. A relaxation stops, often at its first step in the second functional, once it is predicted to gain under 4 meV more in the first or 8 meV in the second, and that gain is counted. One that runs out of steps may have up to 50 meV left. The size correction (after Kumagai and Oba) uses a static permittivity of 30 to 171 by axis.", "Only its likeliest places were calculated, so a lower one may have been missed.", "The remaining notes are on the crystal's structure and ground state.", "In a wide-gap oxide of Ti, V, Nb, Ta, Mo or W, the gap in r²SCAN is typically 0 to 15% below the measured edge of absorption, by our tests."], "caution": "Some of these results are doubtful; see the notes after them.", "structure": {"cell": {"a": 5.735, "c": 14.245}, "sites": [["Pb", "3a", 0, 0, 0], ["Pb", "3a", 0, 0, 0.4975], ["Zr", "3a", 0, 0, 0.7296], ["Ti", "3a", 0, 0, 0.2297], ["O", "9b", 0.1667, 0.8333, 0.2936], ["O", "9b", 0.1768, 0.8232, 0.7987]], "relaxed_in": "r²SCAN", "starting_structure": "a calculated one from the Materials Project"}, "values": {"stable_charges": null, "transition_levels": null}, "ground_state": {"method": "r²SCAN", "program": "our DFT code", "energy_above_hull_meV_per_atom": 31, "magnetic_order": "none"}, "notes_on_the_results": {"notes": ["VASP then relaxed the perfect cell and five of the defect's structures in DD-RSH-CAM, on the same lattice. The perfect cell's atoms moved by up to 0.05 Å, which gained 0.11 eV, and the defect's structures were given the same moves beforehand. The valence-band top is the perfect cell's highest level, moved by r²SCAN's step from its k-point to the true top. The gap of 4.36 eV is DD-RSH-CAM's by our DFT code on r²SCAN's structure, less the 0.01 eV by which relaxing narrowed it at the cell's k-point. These values leave out spin–orbit coupling, which narrows the ground state's gap by 0.04 eV. DD-RSH-CAM's share of exact exchange falls from 100% at short range to 16% at long range, which is the inverse of the crystal's electronic permittivity, and is half way between at 0.3 Å. Where a band edge is made of d levels whose shell isn't full, DD-RSH-CAM's gap can be far too wide: by 1 to 3 eV in the monoxides from MnO to NiO (Liu et al., 2020, J. Phys.: Condens. Matter 32, 015502). In our tests it is 0.7 eV too wide in TiO₂, whose shell is empty, and in LiCoO₂, whose cobalt has no moment, it is 6.5 eV where HSE06 gives 4.2.", "With r²SCAN, VASP also relaxed the states that are stable or nearly so in a larger supercell, of 130 atoms whose images lie 12.8 Å apart, and corrected them likewise. That changed their energies by +0.01 eV at +6, +0.06 eV at +5, +0.14 eV at +4, +0.17 eV at +3 and +0.17 eV at +2. DD-RSH-CAM wasn't run in that cell, and its energies at those charges are given the same changes.", "Its levels in DD-RSH-CAM aren't settled, since at a charge of +5 a carrier has a wide orbital, which in so small a cell gains up to 0.3 eV too much by exchange with itself.", "Counting from the valence-band top, the study from r²SCAN's energies, in HSE06's gap of 3.9 eV, has (+6/+5) at 0.29 eV; (+5/+4) at 0.50 eV; (+4/+3) at 0.99 eV; (+3/+2) at 1.93 eV; (+2/+1) not settled; (+1/0) not settled. That puts (+6/+5) 3.60 eV, (+5/+4) 3.39 eV, (+4/+3) 2.90 eV and (+3/+2) 1.96 eV below HSE06's conduction-band bottom. Not all of that study's levels are settled.", "These further numbers aren't settled. By DD-RSH-CAM's own states, at +6, +5, +4, +3 and +2, (+5/+4) lies 0.26 eV above the valence-band top, (+4/+3) lies 0.50 eV above the valence-band top and (+3/+2) lies 2.15 eV below the conduction-band bottom. The energy of so spread a hole depends on the cell. At its one k-point, the perfect crystal's highest filled level lies 0.29 eV below the valence-band top, and the hole gains up to 0.32 eV by exchange with itself.", "This defect has no settled list of stable charges in HSE06 or DD-RSH-CAM, so the functionals aren't compared on those, or on whether it has donor or acceptor levels. Of the levels that can be compared, (+5/+4) differs most: r²SCAN and HSE06 put it 13% and 2% of the way up their gaps, and differ by 11% of the gap. Levels that aren't settled in r²SCAN, HSE06 or DD-RSH-CAM are left out of this comparison, and the functionals may differ more on those. These results aren't independent: each hybrid starts from r²SCAN's structures and spins and tries no other charge, and r²SCAN takes HSE06's band edges.", "Across a series of dopants between the atoms in this crystal, r²SCAN, HSE06 and DD-RSH-CAM only partly agree on the trend of the levels that all three give as values. Among 6 dopants, 13 pairs of those levels have the same charges and lie at least 5% of the gap apart in some functional, and all three put 9 of these pairs in the same order. That leaves out any level that one of them doesn't settle, on which they may agree less. On whether a dopant can turn positive, negative, both or neither anywhere in the gap, they agree for 5 of the 5 whose stable charges all three give.", "The remaining notes are on the crystal's structure and ground state.", "Another structure of this formula, one from the Materials Project in space group P4mm, lies 10 meV per atom below the crystal."]}, "run_times": {"this_property": ["Our DFT code, r²SCAN DFPT permittivity and Born charges with their ground state (10 atoms, 4×4×4 k-mesh, further k-points of its own for the field's response): 16 s on 4 vCPUs (AMD EPYC).", "Our DFT code, RPA@r²SCAN dielectric matrix at one q-point with its ground state (10 atoms, 4 k-points, 1,214 empty bands, 150 eV screening cutoff): 10 s on 16 vCPUs (AMD EPYC).", "Our DFT code, DD-RSH-CAM single point (10 atoms, 50 k-points): 21 s on 16 vCPUs (AMD EPYC).", "Our DFT code, DD-RSH-CAM's screened stand-in single point with band energies (10 atoms, 50 k-points, bands at 3 k-points): 44 s on 16 vCPUs (AMD EPYC).", "Our DFT code, r²SCAN single point (10 atoms, 4×4×4 k-mesh): 6 s on 4 vCPUs (AMD EPYC).", "Our DFT code, HSE06 single point with band energies (10 atoms, 50 k-points, bands at 3 k-points): 34 s on 16 vCPUs (AMD EPYC).", "Our DFT code, r²SCAN single point with band energies (10 atoms, 5×5×5 k-mesh, bands at 4 k-points): 7 s on 4 vCPUs (AMD EPYC).", "Our DFT code, r²SCAN DFPT Γ-point phonons, permittivity and Born charges with their ground state (10 atoms, 4×4×4 k-mesh, further k-points of its own for the field's response): 17 s on 16 vCPUs (AMD EPYC).", "Our DFT code, r²SCAN DFPT Γ-point phonons with their ground state (10 atoms, 320 k-points): 36 s on 16 vCPUs (AMD EPYC).", "pydefect, finite-size charge corrections, 69 runs: 1 to 5 s each on 4 vCPUs (AMD EPYC), summing to 2.9 min.", "Its runs, timed or not, include those on the perfect crystal, and the semilocal search for the defect's structures."]}}